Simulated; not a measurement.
{"formula": "Ca2Hf7O16", "space_group": "R-3", "property": "shifts of the vibrations at Γ with pressure", "method": {"name": "harmonic modes at Γ, from force constants by perturbation theory in r²SCAN, in cells with 2% less and more volume, with the shape and atoms relaxed", "program": "The DFT code, with our own scripts for the modes and their slopes", "known_error": "In our tests on 14 insulators without moments, half of 62 measured slopes, all under 10 cm⁻¹ per GPa, were met within 0.4, and nine in ten within 1.1."}, "notes": ["A Grüneisen parameter is −d ln ν/d ln V, and a slope is that times the frequency over the bulk modulus, both at zero pressure and 0 K.", "In our tests, two codes' Grüneisen parameters differed by up to 0.15 for lines above 170 cm⁻¹, and mostly by up to 0.4 for those from 90 to 150, and none under 90 was compared. For a line near 90 cm⁻¹ that pressure softens fast, they were −5.9 and −4.4.", "Polar modes are taken at their transverse frequencies.", "The values leave out spin–orbit coupling.", "The remaining notes are on the crystal's structure and ground state.", "The gap in r²SCAN is typically 20 to 30% too narrow, by our tests."], "structure": {"cell": {"a": 6.327, "c": 26.355}, "sites": [["Ca", "6c", 0, 0, 0.3333], ["Hf", "3a", 0, 0, 0], ["Hf", "18f", 0.0016, 0.3725, 0.8859], ["O", "6c", 0, 0, 0.238], ["O", "6c", 0, 0, 0.4263], ["O", "18f", 0.0076, 0.2882, 0.9596], ["O", "18f", 0.0135, 0.2876, 0.1361]], "relaxed_in": "r²SCAN", "starting_structure": "a calculated one from the Materials Project"}, "values": {"highest_mode_slope_cm-1_per_GPa": 4.6, "highest_mode_gruneisen_parameter": 1.13, "least_gruneisen_parameter_of_modes_from_50_cm-1": 0.8, "modes": [{"frequency_cm-1": 97, "symmetry": "Eg", "allowed_in": "Raman", "gruneisen_parameter": 1.1, "slope_cm-1_per_GPa": 0.6, "kinetic_energy_and_motion": "Hf 95%"}, {"frequency_cm-1": 101, "symmetry": "Eu", "allowed_in": "infrared", "gruneisen_parameter": 0.8, "slope_cm-1_per_GPa": 0.4, "kinetic_energy_and_motion": "Hf 68%, Ca 20%"}, {"frequency_cm-1": 110, "symmetry": "Au", "allowed_in": "infrared", "gruneisen_parameter": 2.9, "slope_cm-1_per_GPa": 1.6, "kinetic_energy_and_motion": "Hf 87%"}, {"frequency_cm-1": 119, "symmetry": "Eu", "allowed_in": "infrared", "gruneisen_parameter": 1.2, "slope_cm-1_per_GPa": 0.7, "kinetic_energy_and_motion": "Hf 85%"}, {"frequency_cm-1": 130, "symmetry": "Eg", "allowed_in": "Raman", "gruneisen_parameter": 0.8, "slope_cm-1_per_GPa": 0.6, "kinetic_energy_and_motion": "Hf 89%"}, {"frequency_cm-1": 131, "symmetry": "Ag", "allowed_in": "Raman", "gruneisen_parameter": 3.1, "slope_cm-1_per_GPa": 2.1, "kinetic_energy_and_motion": "Hf 70%, O 19%"}, {"frequency_cm-1": 151, "symmetry": "Ag", "allowed_in": "Raman", "gruneisen_parameter": 1.9, "slope_cm-1_per_GPa": 1.5, "kinetic_energy_and_motion": "Hf 58%, Ca 22%, O 21%"}, {"frequency_cm-1": 161, "symmetry": "Au", "allowed_in": "infrared", "gruneisen_parameter": 1.8, "slope_cm-1_per_GPa": 1.5, "kinetic_energy_and_motion": "Hf 79%"}, {"frequency_cm-1": 166, "symmetry": "Eu", "allowed_in": "infrared", "gruneisen_parameter": 2.7, "slope_cm-1_per_GPa": 2.3, "kinetic_energy_and_motion": "Ca 50%, Hf 38%"}, {"frequency_cm-1": 175, "symmetry": "Ag", "allowed_in": "Raman", "gruneisen_parameter": 1.75, "slope_cm-1_per_GPa": 1.6, "kinetic_energy_and_motion": "Hf 72%, O 20%"}, {"frequency_cm-1": 177, "symmetry": "Eg", "allowed_in": "Raman", "gruneisen_parameter": 2.33, "slope_cm-1_per_GPa": 2.1, "kinetic_energy_and_motion": "Hf 82%"}, {"frequency_cm-1": 193, "symmetry": "Au", "allowed_in": "infrared", "gruneisen_parameter": 2.24, "slope_cm-1_per_GPa": 2.2, "kinetic_energy_and_motion": "Hf 54%, O 36%"}, {"frequency_cm-1": 198, "symmetry": "Eg", "allowed_in": "Raman", "gruneisen_parameter": 3.44, "slope_cm-1_per_GPa": 3.5, "kinetic_energy_and_motion": "Ca 77%, O 16%"}, {"frequency_cm-1": 199, "symmetry": "Ag", "allowed_in": "Raman", "gruneisen_parameter": 2.6, "slope_cm-1_per_GPa": 2.6, "kinetic_energy_and_motion": "O 58%, Ca 35%"}, {"frequency_cm-1": 203, "symmetry": "Eu", "allowed_in": "infrared", "gruneisen_parameter": 1.51, "slope_cm-1_per_GPa": 1.6, "kinetic_energy_and_motion": "Hf 68%, O 17%, Ca 16%"}, {"frequency_cm-1": 228, "symmetry": "Ag", "allowed_in": "Raman", "gruneisen_parameter": 2.33, "slope_cm-1_per_GPa": 2.7, "kinetic_energy_and_motion": "Hf 65%, Ca 23%"}, {"frequency_cm-1": 229, "symmetry": "Au", "allowed_in": "infrared", "gruneisen_parameter": 2.62, "slope_cm-1_per_GPa": 3.1, "kinetic_energy_and_motion": "Ca 58%, Hf 30%"}, {"frequency_cm-1": 244, "symmetry": "Au", "allowed_in": "infrared", "gruneisen_parameter": 2.11, "slope_cm-1_per_GPa": 2.6, "kinetic_energy_and_motion": "O 69%, Hf 27%"}, {"frequency_cm-1": 260, "symmetry": "Eu", "allowed_in": "infrared", "gruneisen_parameter": 1.76, "slope_cm-1_per_GPa": 2.4, "kinetic_energy_and_motion": "O 80%, Hf 18%"}, {"frequency_cm-1": 274, "symmetry": "Au", "allowed_in": "infrared", "gruneisen_parameter": 1.6, "slope_cm-1_per_GPa": 2.2, "kinetic_energy_and_motion": "O 92%"}, {"frequency_cm-1": 283, "symmetry": "Eg", "allowed_in": "Raman", "gruneisen_parameter": 1.46, "slope_cm-1_per_GPa": 2.1, "kinetic_energy_and_motion": "O 88%"}, {"frequency_cm-1": 296, "symmetry": "Eu", "allowed_in": "infrared", "gruneisen_parameter": 1.76, "slope_cm-1_per_GPa": 2.7, "kinetic_energy_and_motion": "O 75%, Hf 25%"}, {"frequency_cm-1": 297, "symmetry": "Eg", "allowed_in": "Raman", "gruneisen_parameter": 1.45, "slope_cm-1_per_GPa": 2.2, "kinetic_energy_and_motion": "O 87%"}, {"frequency_cm-1": 316, "symmetry": "Ag", "allowed_in": "Raman", "gruneisen_parameter": 1.33, "slope_cm-1_per_GPa": 2.2, "kinetic_energy_and_motion": "O 94%"}, {"frequency_cm-1": 327, "symmetry": "Eu", "allowed_in": "infrared", "gruneisen_parameter": 1.31, "slope_cm-1_per_GPa": 2.2, "kinetic_energy_and_motion": "O 91%"}, {"frequency_cm-1": 337, "symmetry": "Au", "allowed_in": "infrared", "gruneisen_parameter": 1.41, "slope_cm-1_per_GPa": 2.4, "kinetic_energy_and_motion": "O 72%, Hf 24%"}, {"frequency_cm-1": 381, "symmetry": "Eu", "allowed_in": "infrared", "gruneisen_parameter": 1.84, "slope_cm-1_per_GPa": 3.6, "kinetic_energy_and_motion": "O 93%; stretches Hf–O"}, {"frequency_cm-1": 383, "symmetry": "Eg", "allowed_in": "Raman", "gruneisen_parameter": 1.22, "slope_cm-1_per_GPa": 2.4, "kinetic_energy_and_motion": "O 92%"}, {"frequency_cm-1": 388, "symmetry": "Ag", "allowed_in": "Raman", "gruneisen_parameter": 1.36, "slope_cm-1_per_GPa": 2.7, "kinetic_energy_and_motion": "O 99%"}, {"frequency_cm-1": 390, "symmetry": "Au", "allowed_in": "infrared", "gruneisen_parameter": 1.44, "slope_cm-1_per_GPa": 2.9, "kinetic_energy_and_motion": "O 95%; stretches Hf–O"}, {"frequency_cm-1": 395, "symmetry": "Eg", "allowed_in": "Raman", "gruneisen_parameter": 1.12, "slope_cm-1_per_GPa": 2.3, "kinetic_energy_and_motion": "O 97%"}, {"frequency_cm-1": 411, "symmetry": "Ag", "allowed_in": "Raman", "gruneisen_parameter": 1.21, "slope_cm-1_per_GPa": 2.5, "kinetic_energy_and_motion": "O 90%"}, {"frequency_cm-1": 456, "symmetry": "Au", "allowed_in": "infrared", "gruneisen_parameter": 1.27, "slope_cm-1_per_GPa": 3.0, "kinetic_energy_and_motion": "O 95%"}, {"frequency_cm-1": 457, "symmetry": "Eu", "allowed_in": "infrared", "gruneisen_parameter": 1.29, "slope_cm-1_per_GPa": 3.0, "kinetic_energy_and_motion": "O 99%; stretches Hf–O"}, {"frequency_cm-1": 474, "symmetry": "Ag", "allowed_in": "Raman", "gruneisen_parameter": 0.98, "slope_cm-1_per_GPa": 2.4, "kinetic_energy_and_motion": "O 100%; stretches Hf–O"}, {"frequency_cm-1": 482, "symmetry": "Au", "allowed_in": "infrared", "gruneisen_parameter": 1.1, "slope_cm-1_per_GPa": 2.7, "kinetic_energy_and_motion": "O 100%"}, {"frequency_cm-1": 495, "symmetry": "Eg", "allowed_in": "Raman", "gruneisen_parameter": 1.65, "slope_cm-1_per_GPa": 4.2, "kinetic_energy_and_motion": "O 98%; stretches Hf–O"}, {"frequency_cm-1": 498, "symmetry": "Ag", "allowed_in": "Raman", "gruneisen_parameter": 0.99, "slope_cm-1_per_GPa": 2.5, "kinetic_energy_and_motion": "O 91%"}, {"frequency_cm-1": 534, "symmetry": "Au", "allowed_in": "infrared", "gruneisen_parameter": 1.3, "slope_cm-1_per_GPa": 3.6, "kinetic_energy_and_motion": "O 100%; stretches Hf–O"}, {"frequency_cm-1": 582, "symmetry": "Eu", "allowed_in": "infrared", "gruneisen_parameter": 1.57, "slope_cm-1_per_GPa": 4.7, "kinetic_energy_and_motion": "O 99%; stretches Hf–O"}, {"frequency_cm-1": 594, "symmetry": "Eg", "allowed_in": "Raman", "gruneisen_parameter": 1.62, "slope_cm-1_per_GPa": 4.9, "kinetic_energy_and_motion": "O 99%; stretches Hf–O"}, {"frequency_cm-1": 600, "symmetry": "Ag", "allowed_in": "Raman", "gruneisen_parameter": 1.35, "slope_cm-1_per_GPa": 4.1, "kinetic_energy_and_motion": "O 100%; stretches Hf–O"}, {"frequency_cm-1": 618, "symmetry": "Eu", "allowed_in": "infrared", "gruneisen_parameter": 1.34, "slope_cm-1_per_GPa": 4.2, "kinetic_energy_and_motion": "O 99%; stretches Hf–O"}, {"frequency_cm-1": 623, "symmetry": "Eg", "allowed_in": "Raman", "gruneisen_parameter": 1.32, "slope_cm-1_per_GPa": 4.2, "kinetic_energy_and_motion": "O 99%; stretches Hf–O"}, {"frequency_cm-1": 650, "symmetry": "Au", "allowed_in": "infrared", "gruneisen_parameter": 1.08, "slope_cm-1_per_GPa": 3.6, "kinetic_energy_and_motion": "O 96%; stretches Hf–O"}, {"frequency_cm-1": 735, "symmetry": "Eu", "allowed_in": "infrared", "gruneisen_parameter": 1.18, "slope_cm-1_per_GPa": 4.4, "kinetic_energy_and_motion": "O 99%; stretches Hf–O"}, {"frequency_cm-1": 748, "symmetry": "Eg", "allowed_in": "Raman", "gruneisen_parameter": 1.13, "slope_cm-1_per_GPa": 4.3, "kinetic_energy_and_motion": "O 100%; stretches Hf–O"}, {"frequency_cm-1": 799, "symmetry": "Ag", "allowed_in": "Raman", "gruneisen_parameter": 1.13, "slope_cm-1_per_GPa": 4.6, "kinetic_energy_and_motion": "O 98%; stretches Hf–O"}], "bulk_modulus_GPa": 195, "percent_change_of_axes_for_1_percent_of_volume": {"a": 0.33, "c": 0.34}}, "ground_state": {"method": "r²SCAN", "program": "dft", "energy_above_hull_meV_per_atom": 3, "magnetic_order": "none"}, "notes_on_the_results": {"notes": ["A separate calculation of its harmonic spectrum, by frozen waves, found no imaginary mode at its own wavevectors."]}, "run_times": {"this_property": ["r²SCAN relaxation in a fixed cell, 5 runs (25 atoms, 196 k-points): from 21 s (2 steps) to 37 s (5 steps) on 16 vCPUs (AMD EPYC), summing to 2.5 min.", "r²SCAN DFPT Γ-point phonons with their ground state, 3 runs (25 atoms, 32 k-points): 58 to 64 s each on 16 vCPUs (AMD EPYC), summing to 3.0 min.", "Together these used 88 vCPU-minutes."]}}